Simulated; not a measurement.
{"material": "amorphous Ti₀.₉Si₀.₁O₂ on monolayer WSe₂", "family": "amorphous insulators on monolayer channels", "design": {"channel": "WSe2", "host": "Ti", "guest": "Si", "share": 0.1, "nitrogen": 0}, "what": "one periodic stack of amorphous Ti₀.₉Si₀.₁O₂ and monolayer WSe₂, with two interfaces", "formula": "Ti37W12H8O86Se24Si4", "method": "A stack is periodic, with one perfect trigonal prismatic sheet of 12 formula units between the two faces of a film of the insulator. The film was melted and quenched alone by the learned potential PET-MAD, with every mass set to 25 u, and four hydrogens on each face, which extra anions balance (two H₂O in an oxide). Restraints kept it within 21 Å, the anions apart, and each hydrogen on an anion near its face. That potential, with D3's dispersion, laid the sheet on the film and set the stack's height. Then r²SCAN+rVV10 relaxed its atoms for up to about eight steps at Γ, and r²SCAN at one other k-point lined up the sheet and the film's middle by the potentials at their atoms. The insulator's edges are medians over 6 cells of the glass alone, which PET-MAD quenched and r²SCAN relaxed. They are from PBE0 with 1/ε∞ of exact exchange, in one snapshot of PET-MAD's zero-point and 300 K vibrations. The sheet is cut from the 2H crystal, as r²SCAN+rVV10 relaxes that. Its edges are the free sheet's in HSE06, each moved as spin–orbit coupling moves r²SCAN's. The code is our DFT code, but for the crystal, the spin–orbit shifts and the glass's ε∞, which are VASP's.", "check_against_measurements": {"summary": "This method failed its check, against 20 barriers for holes by photoemission on MoS₂ and WS₂ of one or more layers. A change of insulator was 1.31 eV off (root mean square), where 0.5 was allowed and predicting no change gives 1.28. The values were 1.0 eV off, and the worst, one each of TiO₂ and ZnO, 2.5 eV. Three changes of channel on silica were 0.95 eV off, against 0.57. Six conduction edges by internal photoemission were from 0.4 eV too low to 1.4 eV too high. These figures are from before hydrogen was tethered to the anions in the melt. The channel's gap, which the barrier for electrons subtracts, is unchecked, as are the density, the permittivity and the bonds.", "properties": {}}, "caveats": ["The barriers rest on the dipoles of the film's faces, which the potential and the assumed amount of hydrogen set, and the standard errors leave that out. The potential feels no long-range field, and nothing keeps a film unpolarised. So a stack's barriers are for the film's middle, between faces whose own can differ by 2 eV. An insulator that is grown on a sheet may meet it quite differently, and its screening of the sheet's gap isn't included.", "A stack has a gap if r²SCAN gives it over 0.3 eV at its one k-point. The others are averaged in, and the mean is unsound if they are the majority.", "By our own rule, a cell is partly crystallised if its cations' strongest Bragg peak is over half a perfect crystal's. Glassy ones have 0.15 to 0.4 of it, and some lie between.", "The hybrid's gaps of these glasses can miss those of real films by about 2 eV either way. Silica's is 9.9 eV against a measured 8.9 (Afanas'ev and Stesmans, 2000).", "The quick quench leaves defects in some films, such as molecules of water, or silicon with under four anions."], "this_stack": {"electron_barrier_ev": 0.073, "hole_barrier_ev": 3.165, "r2scan_gap_at_one_k_point_ev": 1.355}, "mean_of_all_stacks": {"electron_barrier_ev": -0.277, "hole_barrier_ev": 3.514, "percent_with_a_gap": 93.75}, "partly_crystallised": false, "strongest_bragg_peak_of_the_cations": 0.195, "closest_pair_across_without_hydrogen": {"atoms": "Se–O", "angstrom": 3.13}, "hydrogens_on_no_anion": 0, "oxygens_with_two_or_more_hydrogens": 0, "silicons_with_under_four_anions": 0, "quench_ps": 14.1, "structure_from_learned_potential": {"lattice_angstrom": [[11.424, 0.0, 0.0], [-5.712, 9.894, 0.0], [0.0, 0.0, 24.629]], "sites_fractional": [["W", 0.1696, 0.6601, 0.0727], ["Se", 0.8367, 0.3267, 0.0058], ["Se", 0.8356, 0.3268, 0.1406], ["W", 0.3366, 0.9933, 0.0721], ["Se", 0.0025, 0.6598, 0.0051], ["Se", 0.0031, 0.6611, 0.1399], ["W", 0.1692, 0.1618, 0.0725], ["Se", 0.8348, 0.8256, 0.0058], ["Se", 0.8354, 0.8272, 0.1394], ["W", 0.335, 0.4934, 0.0732], ["Se", 0.0022, 0.161, 0.0053], ["Se", 0.0022, 0.1596, 0.1404], ["W", 0.5015, 0.8263, 0.0726], ["Se", 0.1691, 0.4929, 0.0053], ["Se", 0.169, 0.494, 0.1409], ["W", 0.5017, 0.3267, 0.0728], ["Se", 0.1692, 0.9942, 0.0048], ["Se", 0.171, 0.9954, 0.1387], ["W", 0.6674, 0.6594, 0.073], ["Se", 0.3358, 0.3275, 0.0054], ["Se", 0.3357, 0.3269, 0.1405], ["W", 0.8357, 0.9942, 0.0727], ["Se", 0.5016, 0.6595, 0.0056], ["Se", 0.5018, 0.6605, 0.1406], ["W", 0.6691, 0.1603, 0.0729], ["Se", 0.3358, 0.8262, 0.0046], ["Se", 0.3357, 0.8271, 0.1399], ["W", 0.8361, 0.4933, 0.0729], ["Se", 0.5034, 0.161, 0.0051], ["Se", 0.5019, 0.1599, 0.14], ["W", 0.0029, 0.827, 0.0723], ["Se", 0.669, 0.4933, 0.0055], ["Se", 0.6689, 0.4936, 0.1403], ["W", 0.003, 0.3271, 0.0733], ["Se", 0.6688, 0.9936, 0.0053], ["Se", 0.6685, 0.9928, 0.14], ["Ti", 0.3964, 0.655, 0.5229], ["Ti", 0.6809, 0.8553, 0.4314], ["O", 0.1822, 0.2121, 0.7549], ["Si", 0.7067, 0.7702, 0.5597], ["O", 0.7576, 0.2156, 0.805], ["O", 0.4541, 0.0403, 0.5913], ["O", 0.3677, 0.9971, 0.4518], ["Ti", 0.1882, 0.4896, 0.4453], ["O", 0.8566, 0.4765, 0.8082], ["Ti", 0.084, 0.7714, 0.6782], ["O", 0.0453, 0.9706, 0.8199], ["Ti", 0.9664, 0.7782, 0.4223], ["O", 0.044, 0.9125, 0.4714], ["Si", 0.1803, 0.6159, 0.3288], ["O", 0.9501, 0.7852, 0.6308], ["Ti", 0.9507, 0.9478, 0.6513], ["O", 0.7979, 0.7621, 0.4044], ["O", 0.3264, 0.0843, 0.7787], ["O", 0.4473, 0.3185, 0.6976], ["O", 0.0607, 0.6929, 0.7438], ["O", 0.5782, 0.9514, 0.4132], ["O", 0.5362, 0.2808, 0.5312], ["O", 0.9833, 0.6397, 0.4451], ["Ti", 0.8565, 0.3913, 0.6252], ["Ti", 0.3952, 0.1163, 0.3923], ["O", 0.5418, 0.538, 0.7775], ["O", 0.5587, 0.2608, 0.4001], ["O", 0.3086, 0.4768, 0.4971], ["O", 0.7578, 0.7793, 0.812], ["O", 0.8386, 0.6577, 0.3062], ["O", 0.2635, 0.3154, 0.2785], ["Ti", 0.938, 0.043, 0.5036], ["O", 0.7621, 0.1496, 0.3511], ["O", 0.4287, 0.3728, 0.8775], ["O", 0.7984, 0.0027, 0.2686], ["Ti", 0.4146, 0.8539, 0.4485], ["O", 0.4584, 0.4154, 0.5898], ["O", 0.2455, 0.8817, 0.2699], ["Ti", 0.3575, 0.3267, 0.5287], ["Ti", 0.7275, 0.1424, 0.43], ["O", 0.5769, 0.5186, 0.3709], ["O", 0.5234, 0.7357, 0.4571], ["O", 0.7288, 0.0613, 0.6921], ["O", 0.2053, 0.2898, 0.5676], ["Ti", 0.1935, 0.3732, 0.7445], ["Ti", 0.1582, 0.0469, 0.7632], ["O", 0.0628, 0.624, 0.295], ["Ti", 0.6801, 0.6924, 0.7489], ["O", 0.296, 0.6613, 0.5786], ["Ti", 0.1762, 0.3788, 0.3187], ["O", 0.0987, 0.9489, 0.6979], ["O", 0.2946, 0.1229, 0.5314], ["O", 0.8338, 0.3209, 0.4316], ["O", 0.7461, 0.6514, 0.5662], ["O", 0.299, 0.766, 0.3504], ["O", 0.5454, 0.6972, 0.5626], ["Ti", 0.8791, 0.9556, 0.8258], ["O", 0.0457, 0.1896, 0.3497], ["O", 0.1128, 0.5027, 0.3757], ["O", 0.9959, 0.854, 0.243], ["O", 0.652, 0.8189, 0.3536], ["O", 0.5333, 0.4817, 0.4958], ["O", 0.8425, 0.4546, 0.5465], ["O", 0.0689, 0.8426, 0.3619], ["O", 0.6265, 0.1286, 0.4909], ["O", 0.8245, 0.8704, 0.7048], ["O", 0.7275, 0.4734, 0.4649], ["Ti", 0.899, 0.5327, 0.7381], ["Ti", 0.6676, 0.46, 0.5415], ["O", 0.4848, 0.8763, 0.2727], ["O", 0.8779, 0.0766, 0.7801], ["O", 0.8251, 0.3553, 0.7037], ["Ti", 0.7849, 0.6169, 0.6445], ["O", 0.0188, 0.9959, 0.5676], ["Ti", 0.1972, 0.2161, 0.4063], ["Ti", 0.6624, 0.8799, 0.6759], ["Ti", 0.0455, 0.2474, 0.5978], ["O", 0.2513, 0.1228, 0.3623], ["Ti", 0.6346, 0.8552, 0.2827], ["O", 0.0216, 0.338, 0.7443], ["Si", 0.3707, 0.893, 0.3054], ["O", 0.5785, 0.7757, 0.7326], ["O", 0.5307, 0.1229, 0.7022], ["O", 0.2748, 0.4661, 0.8057], ["O", 0.9146, 0.1525, 0.5454], ["Ti", 0.1442, 0.9612, 0.5355], ["Ti", 0.9015, 0.4681, 0.4757], ["O", 0.201, 0.8502, 0.559], ["O", 0.0085, 0.1311, 0.6544], ["O", 0.2527, 0.3951, 0.3893], ["O", 0.5941, 0.3139, 0.7957], ["Ti", 0.4719, 0.1021, 0.5213], ["Ti", 0.4535, 0.4562, 0.6603], ["Ti", 0.5609, 0.414, 0.431], ["O", 0.5036, 0.6615, 0.8765], ["O", 0.087, 0.1629, 0.4637], ["O", 0.7905, 0.6079, 0.7245], ["Ti", 0.0656, 0.7885, 0.2935], ["O", 0.6385, 0.7022, 0.2692], ["O", 0.2496, 0.5504, 0.2904], ["Ti", 0.6945, 0.6727, 0.3391], ["O", 0.0495, 0.4413, 0.4879], ["Ti", 0.8455, 0.2004, 0.7467], ["O", 0.7713, 0.8552, 0.5036], ["O", 0.7283, 0.2177, 0.6081], ["O", 0.9454, 0.5817, 0.6562], ["O", 0.7005, 0.4447, 0.6209], ["O", 0.3633, 0.2734, 0.4455], ["O", 0.2792, 0.6711, 0.4573], ["O", 0.7677, 0.8778, 0.6098], ["O", 0.8189, 0.0458, 0.4442], ["Ti", 0.889, 0.1513, 0.3134], ["Ti", 0.5948, 0.0807, 0.644], ["Si", 0.7282, 0.333, 0.8261], ["O", 0.4415, 0.8653, 0.5192], ["O", 0.3, 0.4516, 0.6838], ["O", 0.0076, 0.379, 0.6164], ["Ti", 0.4366, 0.5101, 0.8356], ["O", 0.9955, 0.323, 0.2776], ["Ti", 0.4765, 0.2137, 0.7435], ["O", 0.842, 0.9918, 0.8936], ["O", 0.6991, 0.3241, 0.8911], ["O", 0.5263, 0.8888, 0.6354], ["O", 0.4349, 0.0301, 0.3401], ["O", 0.6199, 0.6184, 0.6668], ["Ti", 0.3383, 0.8323, 0.596], ["O", 0.2503, 0.811, 0.6602], ["H", 0.2645, 0.2345, 0.2897], ["H", 0.9746, 0.3952, 0.2752], ["H", 0.0606, 0.9193, 0.2177], ["H", 0.8128, 0.642, 0.2683], ["H", 0.6297, 0.3462, 0.8997], ["H", 0.5898, 0.741, 0.8671], ["H", 0.83, 0.9341, 0.9242], ["H", 0.3952, 0.2841, 0.8622]]}, "structure_after_r2scan": {"lattice_angstrom": [[11.424, 0.0, 0.0], [-5.712, 9.894, 0.0], [0.0, 0.0, 24.629]], "sites_fractional": [["W", 0.1539, 0.6216, 0.0776], ["Se", 0.8213, 0.2873, 0.0106], ["Se", 0.8207, 0.2884, 0.1463], ["W", 0.3223, 0.9545, 0.0772], ["Se", 0.9868, 0.6205, 0.0096], ["Se", 0.9873, 0.6221, 0.1454], ["W", 0.1549, 0.1221, 0.0775], ["Se", 0.8202, 0.788, 0.0098], ["Se", 0.8205, 0.7872, 0.1453], ["W", 0.3207, 0.4541, 0.0778], ["Se", 0.9883, 0.1229, 0.0106], ["Se", 0.9884, 0.1212, 0.146], ["W", 0.4861, 0.7863, 0.0777], ["Se", 0.1534, 0.454, 0.0101], ["Se", 0.1545, 0.4554, 0.1457], ["W", 0.4869, 0.2872, 0.0776], ["Se", 0.1547, 0.9551, 0.0095], ["Se", 0.156, 0.9546, 0.144], ["W", 0.6531, 0.6215, 0.0776], ["Se", 0.3208, 0.2879, 0.0096], ["Se", 0.3212, 0.2878, 0.1456], ["W", 0.8212, 0.9547, 0.078], ["Se", 0.4863, 0.6204, 0.0097], ["Se", 0.4864, 0.6202, 0.1457], ["W", 0.6541, 0.1214, 0.0784], ["Se", 0.3208, 0.7871, 0.0094], ["Se", 0.3202, 0.7876, 0.1456], ["W", 0.8209, 0.4545, 0.0779], ["Se", 0.489, 0.1217, 0.0097], ["Se", 0.4866, 0.1207, 0.1458], ["W", 0.987, 0.7877, 0.0772], ["Se", 0.6539, 0.4545, 0.0102], ["Se", 0.6535, 0.4548, 0.1455], ["W", 0.9874, 0.288, 0.0785], ["Se", 0.6536, 0.9545, 0.0105], ["Se", 0.6532, 0.9524, 0.1457], ["Ti", 0.4076, 0.6755, 0.5163], ["Ti", 0.689, 0.8483, 0.4298], ["O", 0.1892, 0.2223, 0.7545], ["Si", 0.7091, 0.7784, 0.5581], ["O", 0.7595, 0.2196, 0.8024], ["O", 0.4593, 0.0487, 0.5923], ["O", 0.3353, 0.0113, 0.4585], ["Ti", 0.204, 0.5233, 0.4354], ["O", 0.8531, 0.4802, 0.8068], ["Ti", 0.0852, 0.7796, 0.6766], ["O", 0.0492, 0.9727, 0.8167], ["Ti", 0.9726, 0.7877, 0.4184], ["O", 0.0405, 0.9219, 0.4685], ["Si", 0.1757, 0.6263, 0.317], ["O", 0.952, 0.7922, 0.6288], ["Ti", 0.954, 0.9563, 0.6486], ["O", 0.8046, 0.7697, 0.4016], ["O", 0.3276, 0.0844, 0.7741], ["O", 0.455, 0.3258, 0.6974], ["O", 0.0623, 0.7026, 0.7424], ["O", 0.5773, 0.9335, 0.4133], ["O", 0.5739, 0.2887, 0.5359], ["O", 0.9861, 0.6488, 0.4424], ["Ti", 0.8562, 0.4014, 0.6255], ["Ti", 0.3875, 0.1328, 0.3971], ["O", 0.5418, 0.5442, 0.779], ["O", 0.5541, 0.2788, 0.3947], ["O", 0.3122, 0.4941, 0.4896], ["O", 0.7629, 0.7851, 0.8101], ["O", 0.8541, 0.6749, 0.3087], ["O", 0.2578, 0.3183, 0.2761], ["Ti", 0.9417, 0.0519, 0.501], ["O", 0.7551, 0.1558, 0.3512], ["O", 0.4264, 0.3888, 0.8788], ["O", 0.8093, 0.0207, 0.2669], ["Ti", 0.4265, 0.9024, 0.4488], ["O", 0.4483, 0.413, 0.5874], ["O", 0.2675, 0.9235, 0.2729], ["Ti", 0.3458, 0.3478, 0.5247], ["Ti", 0.7222, 0.136, 0.4272], ["O", 0.5816, 0.5339, 0.3659], ["O", 0.5469, 0.7156, 0.4554], ["O", 0.7338, 0.0666, 0.6902], ["O", 0.1976, 0.3117, 0.565], ["Ti", 0.1982, 0.383, 0.7438], ["Ti", 0.1615, 0.0549, 0.7606], ["O", 0.0687, 0.653, 0.2845], ["Ti", 0.6794, 0.6954, 0.7488], ["O", 0.2975, 0.6697, 0.5729], ["Ti", 0.175, 0.3909, 0.3129], ["O", 0.1022, 0.9591, 0.6946], ["O", 0.3087, 0.1563, 0.534], ["O", 0.8205, 0.3094, 0.4428], ["O", 0.7468, 0.6591, 0.5653], ["O", 0.3, 0.7659, 0.3402], ["O", 0.5478, 0.7069, 0.561], ["Ti", 0.885, 0.9594, 0.8256], ["O", 0.0445, 0.2039, 0.3499], ["O", 0.1129, 0.5175, 0.3663], ["O", 0.0066, 0.9074, 0.2555], ["O", 0.6744, 0.8395, 0.3492], ["O", 0.5338, 0.4794, 0.4962], ["O", 0.8563, 0.475, 0.545], ["O", 0.0908, 0.8589, 0.3628], ["O", 0.5779, 0.101, 0.475], ["O", 0.8263, 0.8743, 0.7021], ["O", 0.731, 0.4858, 0.4612], ["Ti", 0.9006, 0.5405, 0.7377], ["Ti", 0.6753, 0.4722, 0.5382], ["O", 0.5038, 0.9112, 0.2759], ["O", 0.883, 0.0806, 0.779], ["O", 0.8278, 0.3653, 0.7026], ["Ti", 0.7865, 0.6263, 0.6435], ["O", 0.0305, 0.0067, 0.5647], ["Ti", 0.1956, 0.2331, 0.4025], ["Ti", 0.665, 0.8846, 0.6748], ["Ti", 0.0389, 0.2568, 0.5974], ["O", 0.2528, 0.1385, 0.3599], ["Ti", 0.644, 0.8731, 0.28], ["O", 0.024, 0.343, 0.7418], ["Si", 0.3808, 0.911, 0.3087], ["O", 0.5813, 0.7826, 0.7315], ["O", 0.5421, 0.134, 0.7031], ["O", 0.275, 0.4794, 0.804], ["O", 0.9137, 0.1575, 0.5443], ["Ti", 0.1578, 0.9827, 0.5282], ["Ti", 0.9045, 0.4776, 0.4747], ["O", 0.2173, 0.8787, 0.5553], ["O", 0.0085, 0.1386, 0.6532], ["O", 0.2563, 0.4132, 0.3839], ["O", 0.5897, 0.3124, 0.8007], ["Ti", 0.4614, 0.1185, 0.5254], ["Ti", 0.4552, 0.4588, 0.6582], ["Ti", 0.5652, 0.4305, 0.4264], ["O", 0.5017, 0.6771, 0.8765], ["O", 0.0965, 0.1747, 0.4636], ["O", 0.7893, 0.6128, 0.7236], ["Ti", 0.0856, 0.826, 0.2915], ["O", 0.6393, 0.7151, 0.2659], ["O", 0.2383, 0.553, 0.2789], ["Ti", 0.7023, 0.6862, 0.3325], ["O", 0.0641, 0.4686, 0.4779], ["Ti", 0.8499, 0.2027, 0.7457], ["O", 0.7799, 0.8642, 0.5032], ["O", 0.7331, 0.2255, 0.6072], ["O", 0.9457, 0.5909, 0.6556], ["O", 0.7039, 0.4544, 0.6191], ["O", 0.3624, 0.2871, 0.4425], ["O", 0.308, 0.7047, 0.448], ["O", 0.7714, 0.8864, 0.608], ["O", 0.8228, 0.0514, 0.4428], ["Ti", 0.8873, 0.1617, 0.3135], ["Ti", 0.6006, 0.089, 0.6437], ["Si", 0.7303, 0.3346, 0.8269], ["O", 0.4517, 0.8699, 0.5181], ["O", 0.305, 0.457, 0.6827], ["O", 0.0089, 0.3922, 0.6163], ["Ti", 0.4361, 0.5246, 0.8366], ["O", 0.991, 0.326, 0.2749], ["Ti", 0.4812, 0.22, 0.7442], ["O", 0.8484, 0.988, 0.894], ["O", 0.7168, 0.3206, 0.8923], ["O", 0.5273, 0.8947, 0.6341], ["O", 0.4295, 0.0198, 0.3582], ["O", 0.6191, 0.6233, 0.6656], ["Ti", 0.3455, 0.8385, 0.594], ["O", 0.2483, 0.8131, 0.6561], ["H", 0.2625, 0.2394, 0.2874], ["H", 0.9705, 0.3887, 0.257], ["H", 0.0566, 0.9852, 0.2326], ["H", 0.8361, 0.5995, 0.2856], ["H", 0.669, 0.3589, 0.9105], ["H", 0.5892, 0.7567, 0.8715], ["H", 0.8508, 0.9425, 0.9266], ["H", 0.4341, 0.3152, 0.8635]]}, "definitions": "The barrier for holes is the channel's valence edge less the insulator's, and that for electrons is the insulator's conduction edge less the channel's. By our own rule, the glass's valence edge passes over one filled level for every 20 anions, which in oxides usually puts it 0.2 to 0.7 eV under the highest, and with nitrogen can put it further. Its conduction edge passes over up to as many empty levels that are spread over fewer than ten atoms.", "run_times": ["r²SCAN and HSE06 on the channel in our DFT code, 2 runs (3 to 12 atoms): 24 to 45 s each on 16 vCPUs (AMD EPYC, Intel Xeon).", "melt, quench and vibrations of the glass with PET-MAD, 6 runs (108 atoms): 3,238 to 3,544 s each on 4 vCPUs (AMD EPYC).", "r²SCAN relaxation of the glass in our DFT code, 6 runs (108 atoms): 211 to 749 s each on 16 vCPUs (AMD EPYC, Intel Xeon).", "levels of the glass in our DFT code, once with HSE06 and twice with dielectric-dependent PBE0, 6 runs (108 atoms): 334 to 877 s each on 16 vCPUs (AMD EPYC, Intel Xeon).", "melt and quench of the film with PET-MAD, 16 runs (135 atoms): 866 to 2,298 s each on 4 vCPUs (AMD EPYC, Intel Xeon).", "relaxation of the sheet on the film with PET-MAD and D3, 16 runs (171 atoms): 312 to 675 s each on 4 vCPUs (AMD EPYC, Intel Xeon).", "r²SCAN+rVV10 relaxation of the stack in our DFT code, 16 runs (171 atoms): 94 to 310 s each on 16 vCPUs (AMD EPYC, Intel Xeon)."]}